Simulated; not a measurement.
{"formula": "Ni3Pt", "space_group": "P6_3/mmc", "property": "orbital make-up of the electronic states", "method": {"name": "r²SCAN, with Löwdin's projections of the states", "program": "our DFT code", "known_error": "In our tests on 61 crystals, our DFT code and VASP agreed within 0.05 eV on a centre and 1 point on a share nine times in ten, but another choice of orbitals often changes a share by 10 to 60% of itself, and typically moves a centre by 0.1 eV, or by 0.3 for an early metal's d and 0.7 for a metal's p."}, "notes": ["Our DFT code projects the states on free atoms' orbitals, made orthogonal by Löwdin's method, and our own script averages over energy, so counts and shares are approximate.", "A shell's centre is the mean energy of the middle 80% of its filled states, over all its element's atoms, and its marks are the means around their 10% and 90% points. Its count includes its share of the bonds, so a formally empty shell has one too.", "Energies are from the Fermi level, and states are counted down to −12 eV. A shell may have gaps between its marks, so its centre is a mean and needn't be a level. Weight in a distant band can pull a mark far out, and the centre too.", "Densities of states are of both spins, and are converged to about 5%, except beside narrow peaks and in dips. Those at the Fermi level are averaged over about 0.1 eV, so beside a steep edge they take in its tail.", "The rest of the states lies in shells that aren't named, such as most elements' outer s, or in no orbital, as between the atoms. Most metals' empty p shells aren't projected on, so their neighbours' counts and shares take in part of that weight.", "These states are calculated without spin–orbit coupling, which would split Pt 5d.", "The remaining notes are on the crystal's structure and ground state.", "r²SCAN can give a metal moments that are too large, or that the real one lacks, and can choose the wrong order."], "values": {"filled_shells": {"Ni 3d": {"electrons_per_atom": 8.8, "centre_eV": -2.22, "lower_mark_eV": -4.5, "upper_mark_eV": -0.6}, "Pt 5d": {"electrons_per_atom": 9.1, "centre_eV": -3.93, "lower_mark_eV": -5.8, "upper_mark_eV": -1.1}}, "states_at_the_fermi_level_per_eV_per_atom": 0.91, "mean_states_per_eV_per_atom_in_ranges_from_the_fermi_level": {"−1.5 to 0 eV": 1.79, "−0.3 to 0 eV": 1.3, "0 to 0.3 eV": 1.05, "0 to 1.5 eV": 0.67}, "shares_at_the_fermi_level_percent": {"Ni 3d": 81, "Pt 5d": 10, "the rest": 10}, "states_at_the_fermi_level_per_eV_per_atom_of_its_element": {"Ni 3d": 0.98, "Pt 5d": 0.35}}, "structure": {"cell": {"a": 5.144, "c": 4.168}, "sites": [["Ni", "6h", 0.837, 0.674, 0.25], ["Pt", "2c", "1/3", "2/3", 0.25]], "relaxed_in": "r²SCAN", "starting_structure": "a calculated one from the Alexandria database"}, "ground_state": {"method": "r²SCAN", "program": "our DFT code", "energy_above_hull_meV_per_atom": 33, "magnetic_order": "ferromagnetic"}, "notes_on_the_results": {"notes": ["Within 1.5 eV of the Fermi level the density of states, per eV and atom and averaged over about 0.1 eV, is highest (3.05) at −1.20 eV. It stays above half of that from −1.83 to −0.83 eV, which reaches beyond those 1.5 eV. Within 1.5 eV of the Fermi level it is lowest (0.24) at the upper end of that range.", "The remaining notes are on the crystal's structure and ground state.", "The crystal lies 33 meV per atom above another structure of this formula, one from the Materials Project in space group Pm-3m."]}, "run_times": {"this_property": ["Our DFT code, r²SCAN single point with density of states (8 atoms, 576 k-points, 3,600-point k-mesh for the density of states, spin-polarised): 22 s on 16 vCPUs (AMD EPYC)."]}}